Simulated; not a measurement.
{"material": "4 layers of H-MoTe₂, stacked as AbA CaC BcB CbC", "series": ["4 layers of H-MoTe₂: the stacking changes"], "method": "Plane-wave PAW DFT in VASP, with static nuclei and a dipole correction, for a free-standing stack. It's relaxed in r²SCAN+rVV10 at 380 eV and 12×12 k-points, and again in each of rev-vdW-DF2, optB86b-vdW and LDA, on that method's own lattice. The lattice is the lone layer's. HSE06-D3(BJ) gives single points on the r²SCAN+rVV10 structures, at 350 eV and 6×6 k-points. Levels are generalised Kohn–Sham ones, on the mesh and the lines of symmetry, or for HSE06 on its mesh and at the main method's edges and valleys. Spin–orbit coupling is left out unless it's named, and starts with spin were tried in r²SCAN+rVV10. Each layer's type of structure is assumed, and it may never have been made in that form. The stacking is chosen, and keeps its threefold symmetry. It needn't be the lowest. The FFT grids are set by hand, so that compared runs share them, and VASP warns wherever one is under its accurate size.", "definitions": "A stacking's letters are its planes' sites from the bottom, with capitals for the anions and a space between layers. Two layers are parallel if the sites run the same way from the first plane of each to its second. The binding energy is against the layers alone on the same lattice, per area of one interface, and a spacing is between the facing planes of atoms. The potential's step is the electrostatic potential in the vacuum above less that below, and so is positive where the dipole points up. An electron's vacuum level is that much higher below than above. The polarisation is the dipole per area, which is ε₀ times the step. The moved electrons are those that cross the middle of a gap as the layers are put together.", "known_errors": ["Against measurements, r²SCAN+rVV10's mean absolute error, as a share of their mean, is 16% for the steps of BN's and four dichalcogenides' parallel stacks of 2 to 6 layers (chiefly Wang et al., arXiv:2108.07659, and Cao et al., arXiv:2407.20303; 14 values, mostly too low; 18% in changes between like cases, with 13 of 16 the right way; mark met); 0.3% for hexagonal layers' lattice constants, against their bulk crystals' (11 values, mostly too high; 2.2% in changes between like cases, with 53 of 53 the right way; mark met); 1.6% for the distances between layers' middles, against their bulk crystals' (13 values, mostly too high; 3.4% in changes between like cases, with 67 of 67 the right way; mark met). The marks are our own, and were set beforehand.", "r²SCAN+rVV10's steps are 10% off measured ones in bilayers and 20% in thicker stacks, for BN and dichalcogenides. It puts MoS₂'s above those of WS₂, MoSe₂ and WSe₂, where the one study of all four puts it lowest.", "The LDA has no long-range dispersion. Its binding energies in an early sample of bilayers differ from r²SCAN+rVV10's by 34% (144 cases, mostly below, and 50% at worst).", "Band edges and gaps weren't checked against measurements. These methods' gaps, HSE06's included, are usually under a free layer's quasiparticle gap."], "layers": [{"layer": "H-MoTe₂", "structure": "trigonal prismatic (H)", "r²SCAN+rVV10": {"own_lattice_constant_A": 3.536, "strain_percent": 0.0, "size_of_its_own_step_V": 0.0}}], "each_layer_against_the_one_below": ["parallel", "parallel", "antiparallel"], "lattice_constant_A": {"r²SCAN+rVV10": 3.536, "LDA": 3.465}, "spacings_from_the_bottom_A": {"r²SCAN+rVV10": [3.567, 3.564, 3.528], "LDA": [3.334, 3.343, 3.284]}, "potential's_step_mV": {"r²SCAN+rVV10": 104.8, "LDA": 138.9, "HSE06-D3(BJ)": 104.6}, "methods_agree_on_its_sign": "yes", "polarisation_pC_per_m": {"r²SCAN+rVV10": 0.928, "LDA": 1.23, "HSE06-D3(BJ)": 0.926}, "rise_of_the_mean_potential_at_the_atoms_from_each_layer_to_the_next_mV": {"r²SCAN+rVV10": [57.2, 51.9, -5.4], "LDA": [79.6, 67.5, -10.5], "HSE06": [59.1, 52.1, -7.4]}, "electrons_moved_up_across_each_gap_1e12_per_cm2": {"r²SCAN+rVV10": [-1.64, -1.61, 0.09]}, "gap_eV": {"r²SCAN+rVV10": 0.997, "LDA": 0.751, "HSE06": 1.326}, "valence_and_conduction_edges_against_the_vacuum_above_eV": {"r²SCAN+rVV10": [-4.955, -3.958], "LDA": [-4.936, -4.185], "HSE06": [-5.104, -3.778]}, "their_places": {"r²SCAN+rVV10": ["Γ, with 22%, 51%, 24% and 4% on the layers from the bottom", "0.60 of the way from Γ to K, with 4%, 21%, 47% and 27% on the layers from the bottom"], "HSE06": ["K, with 99%, 1%, 0% and 0% on the layers from the bottom", "0.60 of the way from Γ to K, with 4%, 21%, 47% and 27% on the layers from the bottom"]}, "r²SCAN+rVV10_structure": {"cell_A": [[3.0624, -1.7681, 0.0], [3.0624, 1.7681, 0.0], [0.0, 0.0, 38.0]], "fractional_positions": {"Te": "0.0000 0.0000 0.1702; 0.0000 0.0000 0.2648; 0.6667 0.6667 0.3587; 0.6667 0.6667 0.4534; 0.3333 0.3333 0.5471; 0.3333 0.3333 0.6418; 0.6667 0.6667 0.7347; 0.6667 0.6667 0.8293", "Mo": "0.3333 0.3333 0.2175; 0.0000 0.0000 0.4061; 0.6667 0.6667 0.5945; 0.3333 0.3333 0.7820"}}, "run_times": ["r²SCAN+rVV10 relaxation in VASP, 3 runs (3 atoms): 44 to 109 s each on 8 vCPUs (AMD EPYC, Intel Xeon).", "r²SCAN+rVV10 relaxation in VASP (12 atoms): 835 s on 16 vCPUs (AMD EPYC).", "r²SCAN+rVV10 single point and bands in VASP (12 atoms): 144 s on 32 vCPUs (Intel Xeon).", "rev-vdW-DF2 relaxation in VASP, 3 runs (3 to 12 atoms): 63 to 442 s each on 8 vCPUs (AMD EPYC, Intel Xeon).", "rev-vdW-DF2 single point and bands in VASP (12 atoms): 289 s on 16 vCPUs (AMD EPYC).", "rev-vdW-DF2 single point and bands with spin–orbit coupling in VASP (12 atoms): 701 s on 32 vCPUs (AMD EPYC).", "optB86b-vdW relaxation in VASP, 3 runs (3 to 12 atoms): 58 to 514 s each on 8 vCPUs (AMD EPYC, Intel Xeon).", "optB86b-vdW single point and bands in VASP (12 atoms): 271 s on 16 vCPUs (Intel Xeon).", "LDA relaxation in VASP, 3 runs (3 to 12 atoms): 35 to 608 s each on 8 vCPUs (AMD EPYC).", "LDA single point and bands in VASP (12 atoms): 217 s on 16 vCPUs (AMD EPYC).", "r²SCAN+rVV10 single points with spin in VASP (12 atoms): 917 s on 16 vCPUs (AMD EPYC).", "r²SCAN+rVV10 single points of the layers, together and alone, in VASP (12 atoms): 490 s on 16 vCPUs (AMD EPYC).", "HSE06-D3(BJ) single point in VASP (12 atoms): 921 s on 32 vCPUs (AMD EPYC)."]}